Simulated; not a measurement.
{"formula": "Rb2UO2F4", "space_group": "C2/m", "property": "refractive index and optical absorption", "method": {"name": "r²SCAN with spin–orbit coupling, by independent particles, with the shift that would give HSE06's gap without the coupling, and without excitons, local fields or phonons", "program": "dft", "known_error": "In our tests it missed 15 measured gaps of compounds of Tl, Pb or Bi by 0.4 eV on average, mostly too low, and eight refractive indices were 4% too high."}, "notes": ["Each transition is smeared by 0.1 eV, which limits how well an onset is placed.", "The onsets share the error of HSE06's gap.", "The remaining notes are on the crystal's structure and ground state.", "Where empty 5f levels set the gap, that in r²SCAN can be far narrower than a hybrid functional's, and we haven't tested it against measurement.", "With spin–orbit coupling a gap in r²SCAN is usually too narrow, so it needn't be nearer the real one than the gap without."], "caution": "Some of these results are doubtful; see the notes after them.", "structure": {"cell": {"a": 10.637, "b": 6.446, "c": 4.757, "beta": 92.04}, "sites": [["Rb", "4i", 0.3376, 0, 0.6952], ["U", "2a", 0, 0, 0], ["O", "4i", 0.1344, 0, 0.2457], ["F", "8j", 0.0919, 0.255, 0.7786]], "relaxed_in": "r²SCAN", "starting_structure": "a calculated one, made by putting other elements into a structure from the Materials Project or the Crystallography Open Database and relaxing it with the learned potential PET-OMat"}, "values": {"refractive_index_at_long_wavelengths": 1.57, "electronic_permittivity": 2.47, "refractive_index_at_589_nm": 1.59, "refractive_index_at_589_nm_by_polarisation": {"at 36° from c": 1.52, "along b": 1.55, "at 38° from a": 1.68}, "birefringence_at_long_wavelengths": 0.155, "birefringence_at_589_nm": 0.161, "abbe_number": 63, "onset_of_direct_absorption_at_1_per_μm_eV": 5.95, "onset_above_band_gap_eV": 1.23, "onset_of_direct_absorption_at_10_per_μm_eV": 6.42, "direct_absorption_at_589_nm_per_μm": 0, "efficiency_of_an_ideal_solar_cell_0.5_μm_thick_by_direct_absorption_percent": 0.0}, "ground_state": {"method": "r²SCAN", "program": "dft", "energy_above_hull_meV_per_atom": 0, "magnetic_order": "none"}, "notes_on_the_results": {"notes": ["Every transition is moved up by 2.12 eV, which without the coupling would make the least direct gap 5.06 eV, as in HSE06. The coupling narrows r²SCAN's least direct gap by 0.29 eV, to 2.65 eV, which the shift makes 4.77 eV. It narrows r²SCAN's band gap by 0.29 eV, and the same change turns the 5.01 eV in HSE06 into 4.72 eV.", "Direct absorption that is under 1 per μm, but can still matter in a thick piece, begins at the least direct gap of 4.77 eV.", "The polarisations' onsets lie close together: their spread, from where one reaches 1 per μm to where all do, is 0.03 eV.", "Up to 12 eV, the mean ε₂, smoothed by 0.1 eV, has 5 peaks, of which the lowest in energy and the most prominent are 0.50 at 6.5 eV, 2.7 at 8.7 eV, 1.3 at 10.6 eV and 5.3 at 11.8 eV.", "Without the coupling, by the same functional and shift, absorption would reach 1 per μm at 6.11 eV, which is 1.10 eV above its band gap of 5.01 eV; the spread between polarisations would be 0.52 eV; the index at 589 nm would be 1.59; the Abbe number would be 63.1; a film's efficiency would be 0.0%.", "With an empty 5f shell, the real absorption can begin far under HSE06's gap. UO₃'s begins about 1 eV under it (Wei et al., Chem. Sci. 16, 6744, 2025), and uranyl salts absorb from 2.5 eV (Skrodzki et al., Sci. Rep. 8, 11629, 2018), though our HSE06 gives UO₂F₂ a gap of 5.0 eV. r²SCAN misplaces the f levels of uranium, so the transitions from or to them are unreliable.", "A uranyl group also absorbs light from about 2.5 eV (Skrodzki et al., 2018, Sci. Rep. 8, 11629), by an excitation within the group, which a band gap leaves out."]}, "run_times": {"this_property": ["r²SCAN single point (9 atoms, 50 k-points): 11 s on 4 vCPUs (Intel Xeon).", "HSE06 single point with band energies (9 atoms, 50 k-points, bands at 6 k-points): 55 s on 16 vCPUs (AMD EPYC).", "r²SCAN+SOC single point with band energies (9 atoms, 50 k-points, with a search for the band edges over many further k-points): 6 s on 16 vCPUs (AMD EPYC).", "r²SCAN+SOC single point with independent-particle optics (9 atoms, 147 k-points, 3,969-point k-mesh for the optics, 90 empty bands): 29 min on 32 vCPUs (Intel Xeon).", "r²SCAN single point with independent-particle optics (9 atoms, 147 k-points, 3,969-point k-mesh for the optics, 81 bands): 47 s on 16 vCPUs (AMD EPYC).", "r²SCAN single point with independent-particle optics (9 atoms, 96 k-points, 24-point k-mesh for the optics, 81 bands, k·p interpolation between the k-points): 56 s on 4 vCPUs (Intel Xeon).", "Together these used 16 vCPU-hours."]}}